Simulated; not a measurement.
{"formula": "CaZrTeO6", "space_group": "P-31c", "property": "orbital make-up of the electronic states", "method": {"name": "r²SCAN, with Löwdin's projections of the states", "program": "our DFT code", "known_error": "In our tests on 61 crystals, our DFT code and VASP agreed within 0.05 eV on a centre and 1 point on a share nine times in ten, but another choice of orbitals often changes a share by 10 to 60% of itself, and typically moves a centre by 0.1 eV, or by 0.3 for an early metal's d and 0.7 for a metal's p."}, "notes": ["Our DFT code projects the states on free atoms' orbitals, made orthogonal by Löwdin's method, and our own script averages over energy, so counts and shares are approximate.", "A shell's centre is the mean energy of the middle 80% of its filled states, over all its element's atoms, and its marks are the means around their 10% and 90% points. Its count includes its share of the bonds, so a formally empty shell has one too.", "What a shell has below the lowest energy that is counted, as in the 2s bands of N, O and F, is left out, so its count can be short.", "Energies are from the valence-band top, and states are counted down to −12 eV, or −17 for Te 5s. A shell may have gaps between its marks, so its centre is a mean and needn't be a level. Weight in a distant band can pull a mark far out, and the centre too.", "The shares of the highest filled and the lowest empty state are means over any states that are degenerate with them. Those within 0.3 eV can differ, since a flatter band nearby can outweigh that state.", "The rest of the states lies in shells that aren't named, such as most elements' outer s, or in no orbital, as between the atoms. Most metals' empty p shells aren't projected on, so their neighbours' counts and shares take in part of that weight.", "The empty d shell of Ca is projected on for the shares, and not for the counts.", "The d shell of Ca is wide enough to take in part of the neighbours' states, so its weight in the filled states can be too high.", "These states are calculated without spin–orbit coupling, which would split Te 5p.", "The remaining notes are on the crystal's structure and ground state.", "The crystal lies 43 meV per atom above another structure of this formula, one from our own calculations in space group Pna2_1.", "The gap in r²SCAN is typically 20 to 30% too narrow, by our tests."], "structure": {"cell": {"a": 5.378, "c": 9.818}, "sites": [["Ca", "2b", 0, 0, 0], ["Zr", "2c", "1/3", "2/3", 0.25], ["Te", "2d", "2/3", "1/3", 0.25], ["O", "12i", 0.0247, 0.3799, 0.6407]], "relaxed_in": "r²SCAN", "starting_structure": "a calculated one from the Alexandria database"}, "values": {"filled_shells": {"Zr 4d": {"electrons_per_atom": 1.7, "centre_eV": -2.72, "lower_mark_eV": -5.0, "upper_mark_eV": -0.9}, "Te 5s": {"electrons_per_atom": 0.7, "centre_eV": -8.61, "lower_mark_eV": -8.7, "upper_mark_eV": -8.3}, "Te 5p": {"electrons_per_atom": 1.2, "centre_eV": -4.83, "lower_mark_eV": -5.0, "upper_mark_eV": -4.0}, "O 2p": {"electrons_per_atom": 5.0, "centre_eV": -1.81, "lower_mark_eV": -4.6, "upper_mark_eV": -0.3}}, "shares_within_0.3_eV_of_the_valence_band_top_percent": {"O 2p": 96, "Zr 4d": 1, "Ca 3d": 1, "the rest": 1}, "shares_within_0.3_eV_of_the_conduction_band_bottom_percent": {"Zr 4d": 34, "O 2p": 25, "Te 5s": 23, "Ca 3d": 1, "the rest": 17}, "shares_of_the_highest_filled_state_percent": {"O 2p": 98, "the rest": 2}, "shares_of_the_lowest_empty_state_percent": {"Zr 4d": 24, "O 2p": 24, "Te 5s": 21, "the rest": 31}}, "ground_state": {"method": "r²SCAN", "program": "our DFT code", "energy_above_hull_meV_per_atom": 43, "magnetic_order": "none"}, "run_times": {"this_property": ["Our DFT code, r²SCAN single point with density of states, 2 runs (18 atoms, 108 k-points, 864-point k-mesh for the density of states): 19 to 24 s each on 16 vCPUs (AMD EPYC).", "Of these, the runs added for the analysis of the shells (methods run: r²SCAN) used 5.1 vCPU-minutes.", "Of these, the runs added for the analysis of the band edges (methods run: r²SCAN) used 6.4 vCPU-minutes.", "A calculation may also rest on runs that weren't added for it."]}}